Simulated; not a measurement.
{"formula": "SiH", "space_group": "P-3m1", "property": "relaxed structure and formation energy", "method": {"name": "r²SCAN+rVV10", "program": "dft", "known_error": "On layered crystals in our tests, it missed measured formation enthalpies by 0.08 eV per atom and volumes by 1.9% on average. Its competing phases and elements may have used one too. Put on one zero, their energies agreed within 0.13 meV per atom in nine of ten, but about one magnetic run in fifty ended in another state."}, "notes": ["The hull is built from a list of measured and predicted phases of these elements, in the same method. Most of those were relaxed by a learned potential and then loosely by DFT, which in a few left the potential's cell as it was.", "The formation energy leaves out zero-point energy, which matters with so much hydrogen.", "The formation energy is relative to diamond Si and H₂ molecules.", "Our list of phases has no other structure of this formula, so none was compared.", "The gap in r²SCAN+rVV10 is typically 20 to 30% too narrow, by our tests."], "structure": {"cell": {"a": 3.869, "c": 4.992}, "sites": [["Si", "2d", "1/3", "2/3", 0.0717], ["H", "2d", "1/3", "2/3", 0.3706]], "relaxed_in": "r²SCAN+rVV10", "before_relaxation": {"source": "a measured one from the Crystallography Open Database", "space_group": "P-3m1", "cell": {"a": 3.83, "c": 5.4}, "sites": [["Si", "2d", "1/3", "2/3", 0.075], ["H", "2d", "1/3", "2/3", 0.28]]}}, "values": {"formation_energy_eV_per_atom": 0.047, "energy_above_hull_meV_per_atom": 49, "cohesive_energy_eV_per_atom": 3.53, "band_gap_eV": 2.22, "gap_is_direct": false, "least_direct_gap_eV": 2.4, "density_g_per_cm3": 1.49, "volume_Å3_per_atom": 16.18, "magnetic_order": "none", "dimensions_of_bonding": 2, "is_polar": false, "nearest_neighbours_Å": {"Si–H": 1.49}, "neighbours": {"Si": "1 H at 1.49 Å and 3 Si at 2.35 Å", "H": "1 Si at 1.49 Å"}, "lowest_mixture_of_other_formulas": [{"formula": "H2", "space_group": "I4/mmm", "share_of_atoms": 0.5, "formation_energy_eV_per_atom": -0.004, "structure_is_from": "the Materials Project"}, {"formula": "Si", "share_of_atoms": 0.5}], "energy_above_that_mixture_meV_per_atom": 49}, "measured": ["The calculation began from the structure of COD 1536250 (Dahn et al., Physical Review B 48, 17872, 1993).", "Measured: volume 17.15 Å³/atom (diffraction)."], "notes_on_the_results": {"notes": ["DFT reaches this structure both by itself and after a learned potential has taken the relaxation's first steps. No distortion of lower symmetry was looked for, except any that an order of spins or orbitals brings, so the crystal may be unstable against one.", "Its volume ends 6% smaller and its cell's c ends 8% shorter than in the measured structure from which it began. The calculation leaves out thermal and zero-point expansion.", "The strongest bonds, judged by their lengths, form layers, and the shortest contact between those is H–H at 2.58 Å.", "No moments survive from a start with parallel spins.", "The band gap is indirect, from A to a point near k = (0, 0.43, 0.15). The least direct gap lies at Γ. Here k is in the reciprocal axes of the conventional cell."]}, "run_times": {"relaxation_and_ground_state": ["r²SCAN+rVV10 single point, 2 runs (4 atoms, 144 k-points, spin-polarised): 6 s each on 4 vCPUs (AMD EPYC).", "r²SCAN+rVV10 relaxation, 5 runs (4 atoms): from 6 s (144 k-points, 2 steps) to 8 s (800 k-points, 5 steps) on 4 vCPUs (AMD EPYC), summing to 36 s.", "r²SCAN+rVV10 single point with band energies, 2 runs (4 atoms, 144 k-points): 4 s (bands at 118 k-points) and 4 s (bands at 34 k-points) on 4 vCPUs (AMD EPYC).", "Together these used 3.7 vCPU-minutes."]}}